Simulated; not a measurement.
{"formula": "MnWO4", "space_group": "P2/c", "property": "the optical frequencies, with the atoms that move in each", "method": {"name": "lattice dynamics at Γ, starting from the crystal as relaxed in r²SCANh", "program": "our DFT code", "run_in": "r²SCANh", "as_run": ["Our DFT code calculated the vibrations at Γ from displacements in r²SCANh, for the relaxed crystal, in its magnetic order. The force constants come from a coarser k-mesh than usual, on which soft polar vibrations come out too soft."], "in_general": "The harmonic frequencies at the zone centre of the primitive cell are calculated in the ground state's own method and magnetic order, for a metal or an insulator. They leave out the longitudinal shift, anharmonicity and the rest of the zone, so they can't show that a crystal is stable. Against 15 or more crystals' measurements, r²SCAN's and HSE06's highest frequency was typically 2 or 3% off, more if soft. Our DFT code gives the force constants, or VASP the forces on displaced atoms, from which our own scripts take them. The scripts impose the crystal's symmetry and the acoustic sum rule, and find the modes."}, "notes": ["Our DFT code calculated the vibrations at Γ from displacements in r²SCANh, for the relaxed crystal, in its magnetic order. The force constants come from a coarser k-mesh than usual, on which soft polar vibrations come out too soft."], "values": {"lowest_optical_vibration_at_Γ_in_cm⁻¹": 90, "highest_vibration_at_Γ_without_the_longitudinal_shift_in_cm⁻¹": 885}, "structure": {"cell": {"a": 4.796, "b": 5.75, "c": 4.974, "beta": 91.03}, "sites": [["Mn", "2e", 0, 0.1824, 0.25], ["W", "2f", 0.5, 0.6806, 0.25], ["O", "4g", 0.2482, 0.1261, 0.6043], ["O", "4g", 0.2888, 0.3966, 0.0575]], "relaxed_in": "r²SCANh", "starting_structure": "a measured one from the Crystallography Open Database"}, "notes_on_the_results": {"notes": ["Optical vibrations at Γ in cm⁻¹, each with the element that has the largest share of its kinetic energy: 90 (82% W), 132 (52% W), 151 (48% O), 166 (53% Mn), 172 (81% O), 173 (81% Mn), 184 (73% Mn), 200 (73% Mn), 211 (59% Mn), 246 (81% O), 268 (95% O), 273 (84% O), 283 (34% Mn), 288 (53% O), 303 (88% O), 316 (99% O), 337 (99% O), 346 (86% O), 366 (89% O), 407 (97% O), 423 (99% O), 449 (97% O), 492 (97% O), 512 (98% O), 551 (99% O), 555 (90% O), 667 (95% O), 670 (97% O), 704 (97% O), 766 (89% O), 778 (91% O), 865 (99% O), 885 (96% O). In a polar crystal these are the transverse frequencies.", "Each element's frequency in cm⁻¹, if one of its atoms moved in every primitive cell, all in step, with the other atoms held, as a root mean square over sites and directions: Mn 197, W 257 and O 514. The root mean square of all the frequencies at Γ, with the three acoustic ones as zero, is 440 cm⁻¹."]}, "run_times": {"this_calculation": ["Our DFT code, r²SCANh finite-difference Γ-point phonons with their ground state (24 atoms, 18 k-points, spin-polarised): 50 min on 32 vCPUs (AMD EPYC)."]}}